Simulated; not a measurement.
{"series": "H that leaves one passivated site, to end in a nearby bond (at H104, a dangling bond on Si, backed by three Si) in a stack of HfO₂/SiO₂ on Si(001), by the charge", "what_changes": "the charge", "about": "These values are gathered from the members' own records, and the series may have further members that aren't given here. A pair of members is compared in the methods that have both. The methods disagree on it if two put it in opposite orders, each by more than any stated margin, and it's otherwise too close to tell if one is within that margin. Signs are counted likewise. A percentage is null where the mean size is within the margin. Agreement between methods doesn't show that they're right.", "quantities": [{"quantity": "the reverse barrier, in eV", "methods_and_checks": [{"for": ["no added charge"], "about": "Plane-wave PAW DFT, with waves that fade out about a cutoff of 510 eV and end at 561, the one k-point (¼, ¼, ¼) and 0.01 eV of Gaussian smearing. A learned potential proposed each route, and r²SCAN and HSE06 each relaxed its ends and its elastic band, unless a member's note says otherwise. The other hybrids are single points on HSE06's path, and the other functionals on r²SCAN's. Each member has its own lowest route, so the partner atoms can differ, as well as what the series changes. A route has a start and an end. Each is this route's own local minimum, with the reactants or the products side by side, and their lowest form can lie well under it. Against 10 measured activation energies of H₂'s reaction with dangling bonds and of the H's loss, with zero-point terms, HSE06 was 0.35 eV off on average (16% of their size). That missed our marks, but beat predicting no change between like cases. The others' mean misses were: HISS 0.36 eV (17%), r²SCAN 0.39 eV (18%). At the Si and Ge of a channel, its barriers counted from H₂ in the gas were on average 0.33 eV too low (21%), and its energies to free an H atom 0.48 eV too high (18%). Some of the measured barriers count from H₂ dissolved in the oxide, which could move that first error by 0.1 eV (6%) either way. Those are all in Si, SiGe, SiC or SiO₂, and no other material's, passivant's or step's energy was checked."}, {"for": ["+1"], "about": "Plane-wave PAW DFT, with waves that fade out about a cutoff of 510 eV and end at 561, the one k-point (¼, ¼, ¼) and 0.01 eV of Gaussian smearing. A learned potential proposed each route, and r²SCAN and HSE06 each relaxed its ends and its elastic band, unless a member's note says otherwise. The other hybrids are single points on HSE06's path, and the other functionals on r²SCAN's. Each member has its own lowest route, so the partner atoms can differ, as well as what the series changes. A route has a start and an end. Each is this route's own local minimum, with the reactants or the products side by side, and their lowest form can lie well under it. Against 10 measured activation energies of H₂'s reaction with dangling bonds and of the H's loss, with zero-point terms, HSE06 was 0.35 eV off on average (16% of their size). That missed our marks, but beat predicting no change between like cases. The others' mean misses were: HISS 0.36 eV (17%), r²SCAN 0.39 eV (18%). At the Si and Ge of a channel, its barriers counted from H₂ in the gas were on average 0.33 eV too low (21%), and its energies to free an H atom 0.48 eV too high (18%). Some of the measured barriers count from H₂ dissolved in the oxide, which could move that first error by 0.1 eV (6%) either way. Those are all in Si, SiGe, SiC or SiO₂, and no other material's, passivant's or step's energy was checked. For HfO₂/SiO₂ on Si(001), the HSE06 barrier for holes from Si into amorphous SiO₂, as a mean over its interfaces, is 0.61 eV (14%) under the median of 4 laboratories' measurements. For HfO₂/SiO₂ on Si(001), the HSE06 barrier for holes from amorphous HfO₂ into amorphous SiO₂, as a mean over its interfaces, is 0.54 eV (53%) under the median of 2 laboratories' measurements. For HfO₂/SiO₂ on Si(001), the HSE06 barrier for electrons from the valence edge of Si into amorphous SiO₂, as a mean over its interfaces, is 0.63 eV (15%) under the median of 2 laboratories' measurements. "}], "members": [{"member": "no added charge", "note": "It breaks Si82–Si90 and Si93–H290. It forms Si82–H290 and Si90–H290. In r²SCAN another route's end, with the products placed otherwise, lies 0.36 eV under this one's, so the barrier from there is that much higher.", "HSE06": 0.7, "HISS": 0.81, "r²SCAN": 0.66, "RPBE": 0.53}, {"member": "+1", "note": "It breaks Si82–Si90 and Si93–H290. It forms Si82–H290 and Si90–H290. In r²SCAN another route's end, with the products placed otherwise, lies 0.33 eV under this one's, so the barrier from there is that much higher.", "HSE06": 0.64, "HISS": 0.8, "r²SCAN": 0.57}], "agreement": {"margin": 0.05, "all methods": {"on_each_member's_sign": {"agree": 2, "disagree": 0}, "on_each_pair's_order": {"agree": 0, "disagree": 0, "too_close_to_tell": 1}}, "HISS against HSE06": {"on_each_member's_sign": {"agree": 2, "disagree": 0}, "on_each_pair's_order": {"agree": 0, "disagree": 0, "too_close_to_tell": 1}, "mean_difference": 0.135, "mean_absolute_difference_as_percent_of_the_mean_size": 20.1, "mean_absolute_difference_in_changes_between_members_as_percent_of_their_mean_size": 83.3}, "r²SCAN against HSE06": {"on_each_member's_sign": {"agree": 2, "disagree": 0}, "on_each_pair's_order": {"agree": 1, "disagree": 0}, "mean_difference": -0.055, "mean_absolute_difference_as_percent_of_the_mean_size": 8.2, "mean_absolute_difference_in_changes_between_members_as_percent_of_their_mean_size": 50.0}}}, {"quantity": "the top's height over the separated reactants, with the site neutral, any molecule in the gas and any carrier at the band edge of Si, in eV", "methods_and_checks": [{"for": ["no added charge"], "about": "Plane-wave PAW DFT, with waves that fade out about a cutoff of 510 eV and end at 561, the one k-point (¼, ¼, ¼) and 0.01 eV of Gaussian smearing. A learned potential proposed each route, and r²SCAN and HSE06 each relaxed its ends and its elastic band, unless a member's note says otherwise. The other hybrids are single points on HSE06's path, and the other functionals on r²SCAN's. Each member has its own lowest route, so the partner atoms can differ, as well as what the series changes. A route has a start and an end. Each is this route's own local minimum, with the reactants or the products side by side, and their lowest form can lie well under it. Against 10 measured activation energies of H₂'s reaction with dangling bonds and of the H's loss, with zero-point terms, HSE06 was 0.35 eV off on average (16% of their size). That missed our marks, but beat predicting no change between like cases. The others' mean misses were: HISS 0.36 eV (17%), r²SCAN 0.39 eV (18%). At the Si and Ge of a channel, its barriers counted from H₂ in the gas were on average 0.33 eV too low (21%), and its energies to free an H atom 0.48 eV too high (18%). Some of the measured barriers count from H₂ dissolved in the oxide, which could move that first error by 0.1 eV (6%) either way. Those are all in Si, SiGe, SiC or SiO₂, and no other material's, passivant's or step's energy was checked."}, {"for": ["+1"], "about": "Plane-wave PAW DFT, with waves that fade out about a cutoff of 510 eV and end at 561, the one k-point (¼, ¼, ¼) and 0.01 eV of Gaussian smearing. A learned potential proposed each route, and r²SCAN and HSE06 each relaxed its ends and its elastic band, unless a member's note says otherwise. The other hybrids are single points on HSE06's path, and the other functionals on r²SCAN's. Each member has its own lowest route, so the partner atoms can differ, as well as what the series changes. A route has a start and an end. Each is this route's own local minimum, with the reactants or the products side by side, and their lowest form can lie well under it. Against 10 measured activation energies of H₂'s reaction with dangling bonds and of the H's loss, with zero-point terms, HSE06 was 0.35 eV off on average (16% of their size). That missed our marks, but beat predicting no change between like cases. The others' mean misses were: HISS 0.36 eV (17%), r²SCAN 0.39 eV (18%). At the Si and Ge of a channel, its barriers counted from H₂ in the gas were on average 0.33 eV too low (21%), and its energies to free an H atom 0.48 eV too high (18%). Some of the measured barriers count from H₂ dissolved in the oxide, which could move that first error by 0.1 eV (6%) either way. Those are all in Si, SiGe, SiC or SiO₂, and no other material's, passivant's or step's energy was checked. For HfO₂/SiO₂ on Si(001), the HSE06 barrier for holes from Si into amorphous SiO₂, as a mean over its interfaces, is 0.61 eV (14%) under the median of 4 laboratories' measurements. For HfO₂/SiO₂ on Si(001), the HSE06 barrier for holes from amorphous HfO₂ into amorphous SiO₂, as a mean over its interfaces, is 0.54 eV (53%) under the median of 2 laboratories' measurements. For HfO₂/SiO₂ on Si(001), the HSE06 barrier for electrons from the valence edge of Si into amorphous SiO₂, as a mean over its interfaces, is 0.63 eV (15%) under the median of 2 laboratories' measurements. "}], "members": [{"member": "no added charge", "note": "It breaks Si82–Si90 and Si93–H290. It forms Si82–H290 and Si90–H290. In r²SCAN another route's end, with the products placed otherwise, lies 0.36 eV under this one's, so the barrier from there is that much higher.", "HSE06": 2.53, "HISS": 2.8, "r²SCAN": 2.42, "RPBE": 2.29}, {"member": "+1", "note": "It breaks Si82–Si90 and Si93–H290. It forms Si82–H290 and Si90–H290. In r²SCAN another route's end, with the products placed otherwise, lies 0.33 eV under this one's, so the barrier from there is that much higher.", "HSE06": 2.32, "HISS": 2.36, "r²SCAN": 2.4}], "agreement": {"margin": 0.05, "all methods": {"on_each_member's_sign": {"agree": 2, "disagree": 0}, "on_each_pair's_order": {"agree": 0, "disagree": 0, "too_close_to_tell": 1}}, "HISS against HSE06": {"on_each_member's_sign": {"agree": 2, "disagree": 0}, "on_each_pair's_order": {"agree": 1, "disagree": 0}, "mean_difference": 0.155, "mean_absolute_difference_as_percent_of_the_mean_size": 6.4, "mean_absolute_difference_in_changes_between_members_as_percent_of_their_mean_size": 109.5}, "r²SCAN against HSE06": {"on_each_member's_sign": {"agree": 2, "disagree": 0}, "on_each_pair's_order": {"agree": 0, "disagree": 0, "too_close_to_tell": 1}, "mean_difference": -0.015, "mean_absolute_difference_as_percent_of_the_mean_size": 3.9, "mean_absolute_difference_in_changes_between_members_as_percent_of_their_mean_size": 90.5}}}]}